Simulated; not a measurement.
{"formula": "KMo(BO3)2", "space_group": "R-3", "property": "refractive index and optical absorption", "method": {"name": "r²SCAN+U by independent particles, moved to HSE06's gap, without excitons, local fields, phonons or spin–orbit coupling", "program": "dft", "known_error": "We have no test on magnets, and in our tests on 54 other crystals with direct gaps over 1.2 eV, it missed the refractive index measured below the gap by 3% on average."}, "notes": ["In a magnet one shift for all transitions is crude, and those within an ion's own shell, which colour many such crystals, are missing.", "The onsets share the error of HSE06's gap. In our one test on a magnet of a 4d or 5d metal HSE06's gap was about 2 eV wider than the measured one, and in 44 magnetic insulators of 3d metals it missed by 0.7 eV on average.", "The remaining notes are on the crystal's structure and ground state.", "The gap in r²SCAN+U may be too narrow, but a U on Mo or W can also open a gap in a crystal that is really a metal.", "r²SCAN+U can choose the wrong magnetic order, or give one to a crystal that really has none.", "A U can give moments to a compound with one d electron that really has none, as it does the metal SrVO₃, and VO₂, whose ions really pair."], "caution": "Some of these results are doubtful; see the notes after them.", "structure": {"cell": {"a": 5.073, "c": 16.702}, "sites": [["K", "3a", 0, 0, 0], ["Mo", "3b", 0, 0, 0.5], ["B", "6c", 0, 0, 0.2314], ["O", "18f", 0.0268, 0.4674, 0.9006]], "relaxed_in": "r²SCAN+U (U = 2.7 eV on Mo)", "starting_structure": "a calculated one from the Alexandria database"}, "values": {"refractive_index_at_long_wavelengths": 2.01, "electronic_permittivity": 4.04, "refractive_index_at_589_nm": 2.33, "refractive_index_at_589_nm_by_polarisation": {"across c": 2.51, "along c": 1.92}, "birefringence_at_long_wavelengths": 0.252, "birefringence_at_589_nm": 0.795, "abbe_number": null, "onset_of_direct_absorption_at_1_per_μm_eV": 2.1, "onset_above_band_gap_eV": 0.43, "onset_of_direct_absorption_at_10_per_μm_eV": 2.19, "direct_absorption_at_589_nm_per_μm": 0.99, "efficiency_of_an_ideal_solar_cell_0.5_μm_thick_by_direct_absorption_percent": 14.8}, "ground_state": {"method": "r²SCAN+U", "program": "dft", "energy_above_hull_meV_per_atom": 71, "magnetic_order": "antiferromagnetic"}, "notes_on_the_results": {"notes": ["Every transition is moved up by 0.38 eV, which makes the least direct gap 1.87 eV, as in HSE06. The band gap in HSE06 is 1.68 eV, and without phonons nothing is absorbed between the two.", "The transition across r²SCAN+U's least direct gap is forbidden or nearly so: its Kane energy 2|p|²/m is under 0.01 eV. No transition at that point up to 3.0 eV higher has a mean Kane energy of 1 eV.", "Some polarisation reaches 1 per μm at 1.99 eV, but from 2.35 to 2.53 eV none does, and only at 3.18 eV do they all. By axis, it is first reached at 2.09 eV across c and 3.17 eV along c. In between, the strongest absorption falls back to 0.27 per μm, at 2.50 eV.", "Up to 9 eV, the mean ε₂, smoothed by 0.1 eV, has 5 peaks, of which the lowest in energy and the most prominent are 1.0 at 2.2 eV, 4.0 at 3.6 eV, 4.4 at 4.4 eV and 2.5 at 7.5 eV.", "Light of 589 nm lies above the direct gap, so the index there is the real part of a complex one, which we haven't tested and which can change fast with the wavelength. The mean index rises by 0.0479 from 656 to 486 nm, for an Abbe number of 28.1, which doesn't count, since the crystal absorbs at or near those wavelengths.", "Sunlight (AM1.5G) offers 23.1 mA/cm² above the band gap of 1.68 eV, of which a film 500 nm thick on a mirror, with no reflection at its front, absorbs 11.8 by direct transitions. With only the radiative loss of a perfect absorber with that gap, a film's efficiency would be 14.8%.", "The order of its spins splits polarisations that the given structure makes alike, so the spread of the onsets is unsure, and the birefringence may owe something to that order.", "A weaker band lies below the main absorption, and the onset at 1 per μm may be either's.", "HSE06 can hold up moments and open a false gap in a compound of a 4d or 5d metal that is really a metal, as many ruthenates and molybdates are."]}, "run_times": {"this_property": ["HSE06 single point with band energies, 2 runs (20 atoms, 30 k-points, bands at 6 k-points, spin-polarised): 50 to 56 s each on 16 vCPUs (Intel Xeon).", "PBEsol+U single point, 2 runs (20 atoms, 18 k-points, spin-polarised): 10 to 12 s each on 4 vCPUs (Intel Xeon).", "PBEsol+U search for the lowest filling of the orbitals (20 atoms, 18 k-points, spin-polarised, light settings): 78 s on 4 vCPUs (Intel Xeon).", "r²SCAN+U single point with independent-particle optics (20 atoms, 200 k-points, 131 bands, k·p interpolation between the k-points, spin-polarised): 1.7 min on 16 vCPUs (Intel Xeon).", "r²SCAN+U single point with independent-particle optics (20 atoms, 200 k-points, 1 k-point for the optics, 36 empty bands, spin-polarised): 64 s on 16 vCPUs (Intel Xeon).", "Together these used 79 vCPU-minutes."]}}